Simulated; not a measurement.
{"formula": "Mg2GaPN4", "space_group": "Pmn2_1", "property": "point defect", "of": {"defect": "Al on Mg's site"}, "method": {"name": "r²SCAN supercell at one k-point, searched from several starting structures in PBEsol, corrected for its size, and set against HSE06's band edges", "program": "VASP 6.6.1, with our DFT code for the band edges and the permittivity, and pydefect 0.10.1 for the correction", "known_error": "Twenty donors' levels were 0.15 eV from measured ones on average, but the seven deeper than 0.1 eV were 0.4 off and the worst 1.4; formation energies were 0.5 eV off for Schottky and Frenkel pairs, nearly all in halides, and a like calculation of neutral oxygen vacancies was 0.8 eV off."}, "notes": ["Charges from +1 to −1 were calculated, in a supercell of 64 atoms whose images lie 9.8 Å apart. There, at one mean-value k-point, away from Γ, VASP relaxed twelve defect structures with PBEsol, and then, with r²SCAN, the best at each charge that the defect held. A relaxation stops, often at its first step in the second functional, once it is predicted to gain under 4 meV more in the first or 8 meV in the second, and that gain is counted. One that runs out of steps may have up to 50 meV left. The size correction (after Kumagai and Oba) uses a static permittivity of 7.3 to 9.7 by axis.", "The remaining notes are on the crystal's structure and ground state.", "The gap in r²SCAN is typically 20 to 30% too narrow, by our tests."], "caution": "Some of these results are doubtful; see the notes after them.", "structure": {"cell": {"a": 6.144, "b": 5.633, "c": 5.075}, "sites": [["Mg", "4b", 0.2479, 0.171, 0], ["Ga", "2a", 0, 0.3542, 0.4933], ["P", "2a", 0, 0.6644, 0.9904], ["N", "2a", 0, 0.3924, 0.1112], ["N", "2a", 0, 0.6553, 0.667], ["N", "4b", 0.2226, 0.8126, 0.089]], "relaxed_in": "r²SCAN", "starting_structure": "a calculated one from the Alexandria database"}, "values": {"host_band_gap_eV": 4.05, "stable_charges": null, "transition_levels": [{"charges": "+1/0", "above_valence_band_eV": null, "below_conduction_band_eV": null}], "formation_energy_with_fermi_level_at_valence_band_top_eV": {"+1": -1.85, "0": null}, "formation_energy_with_fermi_level_in_mid_gap_eV": 0.18, "growth_for_these_energies": {"favours_the_defect": "most", "chemical_potentials_from_elements_at_0_K_eV": {"Al": -2.23, "Mg": -1.44}, "in_equilibrium_with": ["the phases into which the crystal would decompose, in its place", "N₂ gas at 1000 K and 1 bar", "solid GaN from the Materials Project", "solid Mg₂PN₃ from the Materials Project", "solid AlN from the Materials Project", "solid GaP from the Materials Project"]}, "unpaired_electrons": {"+1": 0, "0": 1}}, "ground_state": {"method": "r²SCAN", "program": "our DFT code", "energy_above_hull_meV_per_atom": 34, "magnetic_order": "none"}, "notes_on_the_results": {"notes": ["Aligned by the mean electrostatic potential, HSE06's valence-band top lies 0.68 eV below r²SCAN's, and its conduction-band bottom 0.24 eV above r²SCAN's, whose gap is 3.13 eV with the supercell's settings. Unless it is said below, a deep level stays put while those edges move, so its depth changes by that edge's shift.", "At a charge of +1, it has 4 N at 1.89 to 1.95 Å, where Mg had 4 N at 2.02 to 2.10 Å. At a charge of −1, it has 4 N at 1.86 to 1.98 Å, where Mg had 4 N at 2.02 to 2.10 Å, and one N atom has moved 1.1 Å off its site.", "These energies put the crystal 34 meV per atom above its competing phases of other formulas, so it is taken as level with them, which narrows the chemical potentials' range or fixes them.", "These further numbers aren't settled. The distortion that traps the electron costs 1.22 eV, so that its light would peak at 2.70 eV.", "The charge 0 misses being stable by 0.20 eV. But its electron is taken to move with the conduction-band bottom from r²SCAN to HSE06, which adds 0.24 eV, while those at −1 aren't, in much the same structure. So it may be stable, and its energy and levels aren't settled. Whether a charge more negative than 0 is stable isn't known, since that turns on an energy that this method can't give.", "These numbers aren't settled, and are only for information. The charges that came out stable are +1 and −1. With the Fermi level at the valence-band top, the formation energy came out at 2.08 eV at a charge of 0 and 5.61 eV at −1. A localised carrier's energy is from an orbital of the distorted cell without it, and moves with its band edge from r²SCAN to HSE06. Counted from the valence-band top, the runs put the level (+1/−1) at 3.73 eV.", "N₂ is taken as no richer than at 1000 K and 1 bar, and all else is at 0 K. With the Fermi level less than 1.85 eV above the valence-band top its energy is below zero, so it would form until it had pushed the Fermi level back.", "Only the nearest neighbours are listed, so longer bonds may be left out. HSE06 often makes so wide a gap too narrow, by a few tenths of an eV or, in the widest, by over 2 eV, so levels may lie further from one edge or both than is given, and one just inside the true gap may be missed. The edges' error also passes into the formation energies of charged states, and of those with a shallow or localised carrier."]}, "run_times": {"this_property": ["Our DFT code, r²SCAN single point (16 atoms, 54 k-points): 19 s on 4 vCPUs (Intel Xeon Platinum 8375C).", "Our DFT code, HSE06 single point with band energies (16 atoms, 36 k-points, bands at 1 k-point): 40 s on 16 vCPUs (AMD EPYC).", "Our DFT code, r²SCAN single point with band energies (16 atoms, 108 k-points, bands at 4 k-points): 10 s on 4 vCPUs (Intel Xeon 6975P-C).", "Our DFT code, r²SCAN DFPT Γ-point phonons, permittivity and Born charges with their ground state (16 atoms, 54 k-points, further k-points of its own for the field's response): 47 s on 16 vCPUs (AMD EPYC).", "pydefect, finite-size charge corrections, 14 runs: 2 to 4 s each on 4 vCPUs (AMD EPYC), summing to 41 s.", "Its runs, timed or not, include those on the perfect crystal, and any on an element, but not those behind its hull of competing phases."]}}